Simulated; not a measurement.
{"formula": "Ba8Se3S4", "space_group": "C2/m", "property": "orbital make-up of the electronic states", "method": {"name": "r²SCAN+rVV10, with Löwdin's projections of the states", "program": "our DFT code", "known_error": "In our tests on 61 crystals, our DFT code and VASP agreed within 0.05 eV on a centre and 1 point on a share nine times in ten, but another choice of orbitals often changes a share by 10 to 60% of itself, and typically moves a centre by 0.1 eV, or by 0.3 for an early metal's d and 0.7 for a metal's p."}, "notes": ["Our DFT code projects the states on free atoms' orbitals, made orthogonal by Löwdin's method, and our own script averages over energy, so counts and shares are approximate.", "A shell's centre is the mean energy of the middle 80% of its filled states, over all its element's atoms, and its marks are the means around their 10% and 90% points. Its count includes its share of the bonds, so a formally empty shell has one too.", "Energies are from the Fermi level, and states are counted down to −17 eV. A shell may have gaps between its marks, so its centre is a mean and needn't be a level. Weight in a distant band can pull a mark far out, and the centre too.", "Densities of states are of both spins, and are converged to about 5%, except beside narrow peaks and in dips. Those at the Fermi level are averaged over about 0.1 eV, so beside a steep edge they take in its tail.", "The rest of the states lies in shells that aren't named, such as most elements' outer s, or in no orbital, as between the atoms. Most metals' empty p shells aren't projected on, so their neighbours' counts and shares take in part of that weight.", "The empty d shell of Ba is projected on for the shares, and not for the counts.", "The d shell of Ba is wide enough to take in part of the neighbours' states, so its weight at the Fermi level can be too high.", "These states are calculated without spin–orbit coupling, which would split Ba 5p and Se 4p."], "caution": "The crystal's structure or ground state is in some doubt; see the notes after the results.", "structure": {"cell": {"a": 12.936, "b": 12.938, "c": 9.133, "beta": 134.89}, "sites": [["Ba", "4g", 0, 0.2526, 0], ["Ba", "4h", 0, 0.2559, 0.5], ["Ba", "4i", 0.2586, 0, 0.5059], ["Ba", "4i", 0.2593, 0, 0.0125], ["Se", "2a", 0, 0, 0], ["Se", "4e", 0.25, 0.25, 0], ["S", "2b", 0, 0.5, 0], ["S", "2d", 0, 0.5, 0.5], ["S", "4f", 0.25, 0.25, 0.5]], "relaxed_in": "r²SCAN+rVV10", "starting_structure": "a calculated one from the Alexandria database"}, "values": {"filled_shells": {"Ba 5p": {"electrons_per_atom": 6.0, "centre_eV": -14.54, "lower_mark_eV": -15.2, "upper_mark_eV": -13.5}, "Se 4p": {"electrons_per_atom": 5.5, "centre_eV": -3.56, "lower_mark_eV": -4.3, "upper_mark_eV": -3.1}, "S 3p": {"electrons_per_atom": 5.5, "centre_eV": -3.7, "lower_mark_eV": -4.3, "upper_mark_eV": -3.2}}, "states_at_the_fermi_level_per_eV_per_atom": 0.35, "mean_states_per_eV_per_atom_in_ranges_from_the_fermi_level": {"−1.5 to 0 eV": 0.089, "−0.3 to 0 eV": 0.21, "0 to 0.3 eV": 0.58, "0 to 1.5 eV": 0.56}, "shares_at_the_fermi_level_percent": {"Ba 5d": 80, "S 3p": 2, "Se 4p": 1, "the rest": 17}, "states_at_the_fermi_level_per_eV_per_atom_of_its_element": {"Ba 5d": 0.52, "Se 4p": 0.021, "S 3p": 0.023}}, "ground_state": {"method": "r²SCAN+rVV10", "program": "our DFT code", "energy_above_hull_meV_per_atom": 31, "magnetic_order": "ferromagnetic", "kind_of_order_is_decided_in_this_method": false}, "notes_on_the_results": {"notes": ["Within 1.5 eV of the Fermi level the density of states, per eV and atom and averaged over about 0.1 eV, is highest (0.77) at the upper end of that range. Unaveraged, it is under 0.002, as in a gap or a very light band, from about −0.93 to −0.38 eV.", "The remaining notes are on the crystal's structure and ground state.", "The magnetic order is undecided, since a rougher run with opposed spins, which are slight within the atomic spheres, ended near or below parallel spins and wasn't followed up. DFT often gives a metal weak moments that the real one lacks, so this one's may not be real."]}, "run_times": {"this_property": ["Our DFT code, r²SCAN+rVV10 single point with density of states, 2 runs (15 atoms, 150 k-points, 810-point k-mesh for the density of states, spin-polarised): 4.4 to 5.5 min each on 16 vCPUs (AMD EPYC).", "Of these, the runs added for the analysis of the shells (methods run: r²SCAN+rVV10) used 70 vCPU-minutes.", "Of these, the runs added for the analysis of the Fermi level (methods run: r²SCAN+rVV10) used 88 vCPU-minutes.", "A calculation may also rest on runs that weren't added for it."]}}